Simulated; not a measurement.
{"formula": "Ba16Re6O37", "space_group": "C2/m", "property": "orbital make-up of the electronic states", "method": {"name": "r²SCAN, with Löwdin's projections of the states", "program": "our DFT code", "known_error": "In our tests on 61 crystals, our DFT code and VASP agreed within 0.05 eV on a centre and 1 point on a share nine times in ten, but another choice of orbitals often changes a share by 10 to 60% of itself, and typically moves a centre by 0.1 eV, or by 0.3 for an early metal's d and 0.7 for a metal's p."}, "notes": ["Our DFT code projects the states on free atoms' orbitals, made orthogonal by Löwdin's method, and our own script averages over energy, so counts and shares are approximate.", "A shell's centre is the mean energy of the middle 80% of its filled states, over all its element's atoms, and its marks are the means around their 10% and 90% points. Its count includes its share of the bonds, so a formally empty shell has one too.", "What a shell has below the lowest energy that is counted, as in the 2s bands of N, O and F, is left out, so its count can be short.", "Energies are from the valence-band top, and states are counted down to −12 eV, or −17 for Ba 5p. A shell may have gaps between its marks, so its centre is a mean and needn't be a level. Weight in a distant band can pull a mark far out, and the centre too.", "The shares of the highest filled and the lowest empty state are means over any states that are degenerate with them. Those within 0.3 eV can differ, since a flatter band nearby can outweigh that state.", "The rest of the states lies in shells that aren't named, such as most elements' outer s, or in no orbital, as between the atoms. Most metals' empty p shells aren't projected on, so their neighbours' counts and shares take in part of that weight.", "The empty d shell of Ba is projected on for the shares, and not for the counts.", "The d shell of Ba is wide enough to take in part of the neighbours' states, so its weight in the filled states can be too high.", "These states are calculated without spin–orbit coupling, which would split Ba 5p and Re 5d.", "The remaining notes are on the crystal's structure and ground state.", "The gap in r²SCAN is typically 20 to 30% too narrow, by our tests."], "structure": {"cell": {"a": 20.68, "b": 5.887, "c": 15.692, "beta": 93.76}, "sites": [["Ba", "2a", 0, 0, 0], ["Ba", "2c", 0, 0, 0.5], ["Ba", "4i", 0.0929, 0, 0.2988], ["Ba", "4i", 0.1816, 0, 0.5439], ["Ba", "4i", 0.2321, 0, 0.8984], ["Ba", "4i", 0.2683, 0, 0.298], ["Ba", "4i", 0.3943, 0, 0.103], ["Ba", "4i", 0.4173, 0, 0.8546], ["Ba", "4i", 0.4578, 0, 0.3619], ["Re", "4i", 0.0797, 0, 0.7637], ["Re", "4i", 0.1731, 0, 0.1069], ["Re", "4i", 0.3589, 0, 0.5747], ["O", "2b", 0, 0.5, 0], ["O", "4i", 0.071, 0, 0.6413], ["O", "4i", 0.0845, 0, 0.1286], ["O", "4i", 0.0904, 0, 0.8812], ["O", "4i", 0.2622, 0, 0.0956], ["O", "4i", 0.3409, 0, 0.4534], ["O", "4i", 0.3932, 0, 0.6842], ["O", "8j", 0.0159, 0.2285, 0.7646], ["O", "8j", 0.0789, 0.2705, 0.4456], ["O", "8j", 0.1432, 0.2273, 0.7586], ["O", "8j", 0.1601, 0.2324, 0.028], ["O", "8j", 0.1851, 0.2229, 0.1948], ["O", "8j", 0.2026, 0.2745, 0.4099]], "relaxed_in": "r²SCAN", "starting_structure": "a calculated one from the Materials Project"}, "values": {"filled_shells": {"Ba 5p": {"electrons_per_atom": 5.9, "centre_eV": -11.14, "lower_mark_eV": -11.6, "upper_mark_eV": -9.8}, "Re 5d": {"electrons_per_atom": 3.8, "centre_eV": -5.13, "lower_mark_eV": -5.5, "upper_mark_eV": -4.8}, "O 2p": {"electrons_per_atom": 5.1, "centre_eV": -2.4, "lower_mark_eV": -5.2, "upper_mark_eV": -0.8}}, "shares_within_0.3_eV_of_the_valence_band_top_percent": {"O 2p": 85, "Ba 5d": 8, "the rest": 6}, "shares_within_0.3_eV_of_the_conduction_band_bottom_percent": {"Re 5d": 53, "O 2p": 26, "Ba 5d": 16, "the rest": 5}, "shares_of_the_highest_filled_state_percent": {"O 2p": 90, "Ba 5d": 5, "the rest": 5}, "shares_of_the_lowest_empty_state_percent": {"Re 5d": 54, "O 2p": 22, "Ba 5d": 20, "the rest": 5}}, "ground_state": {"method": "r²SCAN", "program": "our DFT code", "energy_above_hull_meV_per_atom": 0, "magnetic_order": "none"}, "notes_on_the_results": {"notes": ["The highest energy at which Ba 5p holds most of the states is −10.38 eV, and the next band begins 4.70 eV above that."]}, "run_times": {"this_property": ["Our DFT code, r²SCAN single point with density of states, 2 runs (59 atoms, 75 k-points, 400-point k-mesh for the density of states): 11 to 13 min each on 16 vCPUs (AMD EPYC).", "Of these, the runs added for the analysis of the shells (methods run: r²SCAN) used 3.4 vCPU-hours.", "Of these, the runs added for the analysis of the band edges (methods run: r²SCAN) used 2.9 vCPU-hours.", "A calculation may also rest on runs that weren't added for it."]}}